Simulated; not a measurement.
{"title": "Ag dissolved in Ni₃Si", "series": ["Ag in silicides, between the sites", "Ag in silicides, on a metal's site", "Ag in silicides, on a non-metal's site", "Guests in Ni₃Si, between the sites", "Guests in Ni₃Si, on the Ni site", "Guests in Ni₃Si, on the Si site"], "method": "Plane-wave PAW DFT in our DFT code, in a neutral periodic cell of the ideal crystal, of fixed size, at 0 K, with no zero-point energy or spin–orbit coupling. The learned potential PET-MAD-S 1.6 proposed starting structures, and gives none of the values. r²SCAN relaxed them with quicker settings: a 2×2×2 k-mesh, a smearing of 0.2 eV, coarser grids, larger cores for a host's late metals, and plane waves that fade out around 390 eV. r²SCAN's energies are single points at those structures, on a 7×7×7 mesh (interpolated from a coarser one) with that cutoff at 510 eV and a search for lower electronic and magnetic states, and are extrapolated from a smearing of 0.1 eV to none. PBEsol, RPBE and optB86b-vdW gave single points on the coarse mesh, with spin only where r²SCAN has moments and with those structures stretched to each one's own lattice, and take r²SCAN's correction for the mesh.", "definitions": "A solution energy is that of putting one guest atom in the crystal, and is positive where that costs energy. The guest comes from face-centred cubic Ag. A removed host atom goes to a reservoir at either of two limits. Each is where the host meets that pure element (face-centred cubic Ni; diamond-cubic Si) or, if that comes first, where the other element's vacancies cost nothing. Each method has its own limits, which are named as in r²SCAN. These are outer bounds, which ignore antisites, the host's other compounds and any that the guest would form. A relaxation volume is by how much the defect would swell a free crystal, from the cell's pressure. The strain energy is roughly what that swelling would take off the solution energy, and hasn't been taken off. A route's highest saddle includes the making of any vacancy, and so is its activation energy in equilibrium, along its easiest direction. Routes and sites that aren't listed aren't compared, and may be lower.", "known_errors": "These solution energies haven't been checked against measurements. Interstitials' barriers in compounds haven't been checked against measurements. In compounds, activation energies were on average 51% off the measured ones, and 9 of 10 were too high. That misses our mark for the values. In tests, a final mesh 1.6 times as dense moved 9 solution energies by 0.03 eV on average (0.9% of their size, and 0.06 eV at most). Cells of twice the size moved 15 solution energies by 0.05 eV on average (1.4% of their size, and 0.19 eV at most). VASP in our DFT code's place moved 9 solution energies by 0.01 eV on average (0.3% of their size, and 0.03 eV at most).", "doubts": ["Some of these results are doubtful; see the notes after them."], "host": {"name": "Ni₃Si", "structure": "Cu₃Au type", "space_group": "Pm-3m (221)", "r²SCAN lattice constants, Å": [3.464, 3.464, 3.464], "r²SCAN bulk modulus, GPa": 240, "supercell": "108 sites, at least 10.39 Å from their images", "formation energy, eV per atom": {"r²SCAN": -0.43, "PBEsol": -0.53, "RPBE": -0.43, "optB86b-vdW": -0.45}, "r²SCAN mean Bader charges, e": {"Ni": -0.16, "Si": 0.47}, "r²SCAN chemical potentials, in eV from the pure elements'": {"Ni-rich": {"Ni": 0.0, "Si": -1.74}, "Si-rich": {"Ni": -0.58, "Si": 0.0}}}, "sites": {"on the Ni site": {"solution energy, eV": {"against pure Ni": {"r²SCAN": 1.98, "PBEsol": 1.79, "RPBE": 1.78, "optB86b-vdW": 1.76}, "Ni-rich": {"r²SCAN": 1.98, "PBEsol": 1.79, "RPBE": 1.78, "optB86b-vdW": 1.76}, "Si-rich": {"r²SCAN": 1.4, "PBEsol": 1.08, "RPBE": 1.22, "optB86b-vdW": 1.15}}, "agreement": "r²SCAN, PBEsol, RPBE and optB86b-vdW put its value against pure Ni from 1.76 to 1.98 eV, a spread of 11% of r²SCAN's value.", "in r²SCAN": {"guest's nearest atoms' distances, Å": {"Ni": [2.52, 2.52, 2.52, 2.52, 2.52, 2.52, 2.52, 2.52], "Si": [2.58, 2.58, 2.58, 2.58]}, "guest's Bader charge, e": -0.27, "guest's Bader volume, Å³": 13.6, "guest's moment, μB": 0.0, "relaxation volume, Å³": 7.5, "those distances in the perfect crystal, Å": {"Si": [2.45, 2.45, 2.45, 2.45], "Ni": [2.45, 2.45, 2.45, 2.45, 2.45, 2.45, 2.45, 2.45]}, "guest's distance from the site, Å": 0.0, "largest move of a host atom, Å": 0.13, "strain energy of the fixed cell, eV": 0.04, "atoms around the guest (x y z from it, Å)": "Ni 0.00 1.77 1.79; Ni 0.00 1.77 -1.79; Ni 1.77 0.00 -1.79; Ni 0.00 -1.77 1.79; Ni 0.00 -1.77 -1.79; Ni 1.77 0.00 1.79; Ni -1.77 0.00 1.79; Ni -1.77 0.00 -1.79; Si 1.82 -1.82 0.00; Si -1.82 -1.82 0.00; Si 1.82 1.83 0.00; Si -1.82 1.83 0.00; Ni 0.00 -3.43 0.00; Ni -3.44 0.00 0.00; Ni 3.44 0.00 0.00; Ni 0.00 3.44 0.00; Ni 0.00 0.00 -3.48; Ni 0.00 0.00 3.48"}}, "on the Si site": {"solution energy, eV": {"against pure Si": {"r²SCAN": 3.42, "PBEsol": 3.6, "RPBE": 3.17, "optB86b-vdW": 3.24}, "Ni-rich": {"r²SCAN": 1.68, "PBEsol": 1.48, "RPBE": 1.47, "optB86b-vdW": 1.44}, "Si-rich": {"r²SCAN": 3.42, "PBEsol": 3.6, "RPBE": 3.17, "optB86b-vdW": 3.24}}, "agreement": "r²SCAN, PBEsol, RPBE and optB86b-vdW put its value against pure Si from 3.17 to 3.60 eV, a spread of 13% of r²SCAN's value.", "in r²SCAN": {"guest's nearest atoms' distances, Å": {"Ni": [2.54, 2.54, 2.54, 2.54, 2.54, 2.54, 2.54, 2.54, 2.54, 2.54, 2.54, 2.54]}, "guest's Bader charge, e": -0.14, "guest's Bader volume, Å³": 13.6, "guest's moment, μB": -0.03, "relaxation volume, Å³": 7.5, "those distances in the perfect crystal, Å": {"Ni": [2.45, 2.45, 2.45, 2.45, 2.45, 2.45, 2.45, 2.45, 2.45, 2.45, 2.45, 2.45]}, "guest's distance from the site, Å": 0.0, "largest move of a host atom, Å": 0.09, "strain energy of the fixed cell, eV": 0.04, "atoms around the guest (x y z from it, Å)": "Ni -1.80 0.00 -1.80; Ni 1.80 1.80 0.00; Ni 1.80 0.00 -1.80; Ni 0.00 -1.80 -1.80; Ni 1.80 -1.80 0.00; Ni -1.80 1.80 0.00; Ni 0.00 1.80 -1.80; Ni -1.80 -1.80 0.00; Ni 1.80 0.00 1.80; Ni 0.00 1.80 1.80; Ni -1.80 0.00 1.80; Ni 0.00 -1.80 1.80; Si -3.44 0.00 0.00; Si 3.44 0.00 0.00; Si 0.00 -3.44 0.00; Si 0.00 0.00 -3.44; Si 0.00 0.00 3.44; Si 0.00 3.44 0.00"}}, "added, as an interstitial": {"solution energy, eV": {"r²SCAN": 5.29, "PBEsol": 5.03, "RPBE": 4.58, "optB86b-vdW": 4.68}, "agreement": "r²SCAN, PBEsol, RPBE and optB86b-vdW put it from 4.58 to 5.29 eV, a spread of 13% of r²SCAN's value.", "in r²SCAN": {"form": "The guest is on a site of Ni, 0.08 Å from its centre. Empty or shared site: Ni (2.4 Å from the guest). An atom of Ni (2.6 Å from the guest) lies off the sites, 2.05 Å from an atom of Ni. An atom of Ni (2.6 Å from the guest) lies off the sites, 2.05 Å from an atom of Ni.", "guest's nearest atoms' distances, Å": {"Ni": [2.54, 2.55, 2.55, 2.55, 2.56, 2.56, 2.56, 2.59, 2.59], "Si": [2.62, 2.62, 2.64, 2.64]}, "guest's Bader charge, e": -0.12, "guest's Bader volume, Å³": 13.5, "guest's moment, μB": 0.0, "relaxation volume, Å³": 25.6, "atoms around the guest (x y z from it, Å)": "Ni -1.73 0.00 -1.87; Ni 1.87 0.00 1.73; Ni 0.04 -1.77 -1.84; Ni 0.03 1.77 -1.85; Ni 0.36 1.86 1.72; Ni 1.79 0.00 -1.83; Ni 0.36 -1.86 1.72; Ni -1.69 -1.02 1.67; Ni -1.69 1.02 1.67; Si 1.88 -1.82 -0.07; Si 1.88 1.82 -0.07; Si -1.78 -1.92 -0.30; Si -1.78 1.92 -0.30; Ni -0.02 0.00 3.36; Ni -3.36 0.00 -0.02; Ni 0.05 3.47 -0.08; Ni 0.05 -3.47 -0.08; Ni 3.48 0.00 -0.06", "strain energy of the fixed cell, eV": 0.44}}}, "compared": {"Ni-rich": {"lowest of these sites": {"r²SCAN": "Si site", "PBEsol": "Si site", "RPBE": "Si site", "optB86b-vdW": "Si site"}, "each route's highest saddle over the guest on its lowest site, eV": {"as an interstitial": {"r²SCAN": 5.33, "PBEsol": 5.25, "RPBE": 4.56, "optB86b-vdW": 4.82}, "by Ni vacancies": {"r²SCAN": 2.8, "PBEsol": 2.93, "RPBE": 2.5, "optB86b-vdW": 2.69}}, "lowest of these routes": {"r²SCAN": "by Ni vacancies", "PBEsol": "by Ni vacancies", "RPBE": "by Ni vacancies", "optB86b-vdW": "by Ni vacancies"}}, "Si-rich": {"lowest of these sites": {"r²SCAN": "Ni site", "PBEsol": "Ni site", "RPBE": "Ni site", "optB86b-vdW": "Ni site"}, "each route's highest saddle over the guest on its lowest site, eV": {"as an interstitial": {"r²SCAN": 5.6, "PBEsol": 5.64, "RPBE": 4.82, "optB86b-vdW": 5.1}, "by Ni vacancies": {"r²SCAN": 1.91, "PBEsol": 1.92, "RPBE": 1.61, "optB86b-vdW": 1.77}}, "lowest of these routes": {"r²SCAN": "by Ni vacancies", "PBEsol": "by Ni vacancies", "RPBE": "by Ni vacancies", "optB86b-vdW": "by Ni vacancies"}}}, "notes_on_the_results": {"doubts": ["The route by Ni vacancies has doubts, which its own record lists."]}, "run_times": ["r²SCAN relaxation of the perfect supercell, in our DFT code (108 atoms): 38 s on 16 vCPUs (AMD EPYC).", "r²SCAN single points at the full cutoff, on the fine mesh with a search for lower electronic states, and on the coarse mesh, in our DFT code, 6 runs (108 to 109 atoms): 53 to 91 s each on one H100.", "single points in PBEsol, RPBE, optB86b-vdW, in our DFT code, 4 runs (108 to 109 atoms): 10 to 72 s each on one H100.", "relaxations of a reference crystal or molecule in each functional, in our DFT code, 8 runs (1 to 8 atoms): 6 to 20 s each on 8 vCPUs (AMD EPYC).", "a search for single sites' forms with the learned potential PET-MAD-S 1.6, which only proposes structures, 2 runs (108 atoms): 85 to 97 s each on 4 vCPUs (Intel Xeon).", "r²SCAN relaxations of one site, in our DFT code, 2 runs (108 atoms): 51 to 65 s each on 8 vCPUs (AMD EPYC 9755).", "a search for forms and paths with the learned potential PET-MAD-S 1.6, which only proposes structures (109 atoms): 4,469 s on 8 vCPUs (Intel Xeon).", "a stretch of the search for the lowest path, which is many r²SCAN relaxations and elastic bands, in our DFT code (109 atoms): 274 s on one H100."]}